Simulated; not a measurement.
{"formula": "Ag2Au4Sn", "space_group": "Cmmm", "property": "optical response and colour of a metal", "method": {"name": "r²SCAN", "program": "dft", "known_error": "In our tests on 21 metals, its reflectance near 633 nm missed the measured one by 4 percentage points in the median, but by 19 to 28 in copper, TiN and AuAl₂, and in an earlier test by 38 in VN."}, "notes": ["The spectrum is that of independent particles, without local fields or spin–orbit coupling. The free electrons' damping isn't calculated, but taken as 0.1 eV. The transitions between bands are smeared by 0.1 eV, and their lifetimes, which would smooth peaks and dips, are left out.", "A reflectance is a flat surface's at normal incidence, and the colour is that of its mirror reflection in daylight. They and ε are means over polarisations. The film is free-standing and has that mean ε, and the sunlight is AM1.5G. The sphere is far smaller than the wavelength, and a value for a range is a mean over photon energy.", "r²SCAN puts the filled d bands of Ag and Au too high, so any transitions from them begin too low, in a true metal by some tenths of an eV.", "The lowest plasmon is taken as the first energy at which ε₁ rises through zero with an ε₂ under 2, or under 5 if that zero is sharp."], "values": {"unscreened_plasma_energy_of_free_electrons_eV": 6.62, "least_unscreened_plasma_energy_over_polarisations_eV": 6.55, "polarisation_of_plasmon_and_onset": "none, as they are those of the mean ε", "lowest_plasmon_eV": null, "interband_onset_eV": null, "reflectance_percent": {"450 nm": 61, "550 nm": 74, "633 nm": 78, "650 nm": 79}, "permittivity_at_633_nm": {"ε1": -17, "ε2": 12}, "interband_ε2": {"0.5 eV": 79, "0.75 eV": 58, "1 eV": 42, "1.25 eV": 29, "1.5 eV": 20, "2 eV": 11, "3 eV": 6.6, "5 eV": 4.2}, "plasmonic_quality_−ε1/ε2_at_633_nm": 1.4, "colour_CIELAB": {"L*": 89, "a*": -1, "b*": 9, "C*": 9}, "sunlight_absorbed_by_an_opaque_piece_percent": 23, "daylight_through_a_10_nm_film_percent": 32, "width_of_hyperbolic_range_eV": 0.0, "absorption_of_a_small_sphere_in_water_um2_per_um3": {"400 to 700 nm": 23, "700 to 1350 nm": 2.6}, "mean_interband_ε2_from_800_to_2500_nm": 43}, "structure": {"cell": {"a": 5.677, "b": 9.894, "c": 4.981}, "sites": [["Ag", "4i", 0, 0.2466, 0], ["Au", "4f", 0.25, 0.25, 0.5], ["Au", "4g", 0.2446, 0, 0], ["Sn", "2c", 0.5, 0, 0.5]], "relaxed_in": "r²SCAN", "starting_structure": "a calculated one from the Alexandria database"}, "ground_state": {"method": "r²SCAN", "program": "dft", "energy_above_hull_meV_per_atom": 112, "magnetic_order": "none"}, "notes_on_the_results": {"notes": ["The free electrons' plasma energy is 6.62 eV (6.6 along a, 6.7 along b and 6.6 along c). The mean ε₁ first rises through zero at 8.25 eV, but with an ε₂ of 2.3 that is too damped to count as a plasmon. With such a loss a zero counts only if its width is under a fifth of its energy, and this one's width is 7.81 eV. The mean ε has no plasmon up to 22 eV.", "The mean ε₂ of the transitions between bands is already over 1 at 0.3 eV, the lowest energy that is looked at, so no onset is given.", "The absorption of a small sphere of it in water has no strong, clear peak between 0.5 and 5 eV, but rises to 107 μm² per μm³ by 5 eV. The sphere's plasmon needs ε₁ near −3.5 and a small ε₂."]}, "run_times": {"this_property": ["r²SCAN single point with independent-particle optics (7 atoms, 432 k-points, 216-point k-mesh for the optics, 106 bands, k·p interpolation between the k-points): 2.4 min on 4 vCPUs (Intel Xeon)."]}}